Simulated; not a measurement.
{"formula": "LiTl2LaBr6", "space_group": "P2_1/c", "property": "relaxed structure and formation energy", "method": {"name": "r²SCAN+rVV10", "program": "our DFT code"}, "notes": ["A learned potential took the relaxation's first steps, and DFT finished it. No distortion of lower symmetry was looked for, except any that an order of spins or orbitals brings, so the crystal may be unstable against one.", "The values with spin–orbit coupling rest on a further run, with no atom moved. All the others leave it out. In our tests on six compounds, our DFT code and VASP differed by 0.01 eV per atom on average in the coupling's effect on the formation energy.", "The hull is built from a list of measured and predicted phases of these elements, in the same method. Most of those were relaxed by a learned potential and then loosely by DFT, which in a few left the potential's cell as it was.", "Without spin–orbit coupling, which lowers free atoms of Tl, Pb, Bi and Po, the cohesive energy is too high.", "A label such as Br1 counts that element's sites, in the structure's order.", "Our list of phases has no other structure of this formula, so none was compared.", "Without spin–orbit coupling, the gap in r²SCAN+rVV10 of a halide of Tl or Pb is typically about 10% too narrow.", "With spin–orbit coupling a gap in r²SCAN+rVV10 is usually too narrow, so it needn't be nearer the real one than the gap without."], "structure": {"cell": {"a": 7.419, "b": 7.957, "c": 13.065, "beta": 123.97}, "sites": [["Li", "2a", 0, 0, 0], ["Tl", "4e", 0.218, 0.0833, 0.7472], ["La", "2d", 0.5, 0, 0.5], ["Br", "4e", 0.128, 0.1997, 0.4516], ["Br", "4e", 0.259, 0.6858, 0.4524], ["Br", "4e", 0.3402, 0.0171, 0.2388]], "relaxed_in": "r²SCAN+rVV10", "before_relaxation": {"source": "a calculated one from the Alexandria database", "space_group": "P2_1/c", "cell": {"a": 7.684, "b": 8.051, "c": 13.347, "beta": 124.49}, "sites": [["Li", "2a", 0, 0, 0], ["Tl", "4e", 0.2222, 0.0742, 0.7458], ["La", "2d", 0.5, 0, 0.5], ["Br", "4e", 0.1418, 0.2048, 0.4514], ["Br", "4e", 0.2488, 0.6965, 0.4514], ["Br", "4e", 0.339, 0.0209, 0.241]]}}, "values": {"formation_energy_eV_per_atom": -1.619, "energy_above_hull_meV_per_atom": 53, "cohesive_energy_eV_per_atom": 3.56, "band_gap_eV": 3.88, "gap_is_direct": false, "least_direct_gap_eV": 3.91, "density_g_per_cm3": 5.37, "volume_Å3_per_atom": 31.98, "magnetic_order": "none", "formation_energy_with_spin_orbit_eV_per_atom": -1.581, "band_gap_with_spin_orbit_eV": 3.7, "least_direct_gap_with_spin_orbit_eV": 3.78, "dimensions_of_bonding": 3, "is_polar": false, "nearest_neighbours_Å": {"Li–Br": 2.71, "La–Br": 2.92, "Tl–Br": 3.28}, "neighbours": {"Li": "6 Br (2 at 2.71, 2 at 2.76 and 2 at 2.77 Å) [LiBr₆ octahedron]", "Tl": "8 Br at 3.28 to 3.76 Å [1 more Br at 4.32 Å]", "La": "6 Br (2 at 2.92 and 4 at 2.93 Å) [LaBr₆ octahedron]", "Br1": "1 Li at 2.77 Å, 1 La at 2.93 Å and 3 Tl (1 at 3.31, 1 at 3.54 and 1 at 3.65 Å)", "Br2": "1 Li at 2.76 Å, 1 La at 2.93 Å and 3 Tl (1 at 3.31, 1 at 3.52 and 1 at 3.76 Å)", "Br3": "1 Li at 2.71 Å, 1 La at 2.92 Å and 2 Tl at 3.28 and 3.32 Å"}, "lowest_mixture_of_other_formulas": [{"formula": "Tl2LaBr5", "space_group": "Pnma", "share_of_atoms": 0.8, "formation_energy_eV_per_atom": -1.655, "structure_is_from": "Alexandria"}, {"formula": "LiBr", "space_group": "Fm-3m", "share_of_atoms": 0.2, "formation_energy_eV_per_atom": -1.736, "structure_is_from": "the Materials Project"}], "energy_above_that_mixture_meV_per_atom": 53}, "notes_on_the_results": {"notes": ["Through its 6 Br, Li shares faces with 2 Tl, edges with 4 Tl, and corners with 2 Tl and 6 La. Through its 8 Br, Tl shares faces with 1 Li and 1 La, edges with 2 Li, 4 Tl and 2 La, and corners with 1 Li, 6 Tl and 1 La. Through its 6 Br, La shares faces with 2 Tl, edges with 4 Tl, and corners with 6 Li and 2 Tl.", "The formation energy is relative to bcc Li, hcp Tl, double hcp La and solid Br₂.", "No moments survive from a start with parallel spins.", "The band gap is indirect, from a point near k = (0, 0.28, 0) to the zone-boundary point k = (0.5, 0, 0). The least direct gap lies at a point near k = (0, 0.28, 0). Here k is in the reciprocal axes of the conventional cell."], "on_the_method": {"known_error": "On compounds with a large volume per atom in our tests, it missed measured formation enthalpies by 0.06 eV per atom and volumes by 1.7% on average. Its competing phases and elements may have used any of our builds. Put on one zero, their energies agreed within 0.13 meV per atom in nine of ten, but about one magnetic run in fifty ended in another state."}}, "run_times": {"relaxation_and_ground_state": ["The learned potential PET-MAD, first guess at the structure, which DFT may not use (20 atoms): 10 s on 4 vCPUs (Intel Xeon).", "Our DFT code, r²SCAN+rVV10 single point (20 atoms, 18 k-points, spin-polarised): 5 s on 16 vCPUs (AMD EPYC).", "Our DFT code, r²SCAN+rVV10 single point (20 atoms, 12 k-points): 25 s on 4 vCPUs (Intel Xeon).", "Our DFT code, r²SCAN+rVV10 relaxation, 2 runs (20 atoms): 20 s (72 k-points, 2 steps) and 22 s (18 k-points, 7 steps) on 16 vCPUs (Intel Xeon).", "Our DFT code, r²SCAN+rVV10 single point with band energies, 2 runs (20 atoms, 18 k-points): 17 s (bands at 31 k-points) and 31 s (bands at 70 k-points) on 16 vCPUs (Intel Xeon).", "Our DFT code, r²SCAN+rVV10+SOC single point with band energies, 2 runs (20 atoms, 12 k-points): 24 s (bands at 14 k-points) and 27 s (with a search for the band edges over many further k-points) on 16 vCPUs (Intel Xeon).", "Together these used 41 vCPU-minutes."]}}